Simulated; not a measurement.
{"formula": "La4BiNSe2", "space_group": "Cmcm", "property": "orbital make-up of the electronic states", "method": {"name": "r²SCAN+rVV10, with Löwdin's projections of the states", "program": "our DFT code", "known_error": "In our tests on 61 crystals, our DFT code and VASP agreed within 0.05 eV on a centre and 1 point on a share nine times in ten, but another choice of orbitals often changes a share by 10 to 60% of itself, and typically moves a centre by 0.1 eV, or by 0.3 for an early metal's d and 0.7 for a metal's p."}, "notes": ["Our DFT code projects the states on free atoms' orbitals, made orthogonal by Löwdin's method, and our own script averages over energy, so counts and shares are approximate.", "A shell's centre is the mean energy of the middle 80% of its filled states, over all its element's atoms, and its marks are the means around their 10% and 90% points. Its count includes its share of the bonds, so a formally empty shell has one too.", "What a shell has below the lowest energy that is counted, as in the 2s bands of N, O and F, is left out, so its count can be short.", "Energies are from the Fermi level, and states are counted down to −12 eV, or −17 for Bi 6s. A shell may have gaps between its marks, so its centre is a mean and needn't be a level. Weight in a distant band can pull a mark far out, and the centre too.", "Densities of states are of both spins, and are converged to about 5%, except beside narrow peaks and in dips. Those at the Fermi level are averaged over about 0.1 eV, so beside a steep edge they take in its tail.", "The rest of the states lies in shells that aren't named, such as most elements' outer s, or in no orbital, as between the atoms. Most metals' empty p shells aren't projected on, so their neighbours' counts and shares take in part of that weight.", "The d shell of La is wide enough to take in part of the neighbours' states, so its weight in the filled states and at the Fermi level can be too high.", "The f shell of La is empty in the free atom, so its count is mixed in from other states, and its weight in the filled states and at the Fermi level depends much on the projection.", "These states are calculated without spin–orbit coupling, which would split Bi 6p and Se 4p."], "structure": {"cell": {"a": 4.302, "b": 14.391, "c": 15.008}, "sites": [["La", "4a", 0, 0, 0], ["La", "4c", 0, 0.4192, 0.25], ["La", "8f", 0, 0.266, 0.6295], ["Bi", "4c", 0, 0.0999, 0.25], ["N", "4c", 0, 0.8317, 0.25], ["Se", "8f", 0, 0.3646, 0.0552]], "relaxed_in": "r²SCAN+rVV10", "starting_structure": "a calculated one from the Alexandria database"}, "values": {"filled_shells": {"La 5d": {"electrons_per_atom": 1.8, "centre_eV": -2.79, "lower_mark_eV": -5.0, "upper_mark_eV": -0.3}, "La 4f": {"electrons_per_atom": 0.2, "centre_eV": -2.43, "lower_mark_eV": -4.4, "upper_mark_eV": -0.3}, "Bi 6s": {"electrons_per_atom": 1.6, "centre_eV": -10.65, "lower_mark_eV": -10.8, "upper_mark_eV": -10.5}, "Bi 6p": {"electrons_per_atom": 3.8, "centre_eV": -2.14, "lower_mark_eV": -3.0, "upper_mark_eV": -1.3}, "N 2p": {"electrons_per_atom": 3.8, "centre_eV": -2.96, "lower_mark_eV": -3.8, "upper_mark_eV": -2.1}, "Se 4p": {"electrons_per_atom": 4.5, "centre_eV": -4.36, "lower_mark_eV": -5.0, "upper_mark_eV": -3.4}}, "states_at_the_fermi_level_per_eV_per_atom": 0.56, "mean_states_per_eV_per_atom_in_ranges_from_the_fermi_level": {"−1.5 to 0 eV": 0.23, "−0.3 to 0 eV": 0.43, "0 to 0.3 eV": 0.69, "0 to 1.5 eV": 1.54}, "shares_at_the_fermi_level_percent": {"La 5d": 77, "La 4f": 10, "N 2p": 3, "Se 4p": 2, "Bi 6p": 1, "the rest": 7}, "states_at_the_fermi_level_per_eV_per_atom_of_its_element": {"La 5d": 0.85, "La 4f": 0.11, "Bi 6s": 0.013, "Bi 6p": 0.052, "N 2p": 0.14, "Se 4p": 0.042}}, "ground_state": {"method": "r²SCAN+rVV10", "program": "our DFT code", "energy_above_hull_meV_per_atom": 82, "magnetic_order": "none"}, "notes_on_the_results": {"notes": ["Within 1.5 eV of the Fermi level the density of states, per eV and atom and averaged over about 0.1 eV, is highest (4.38) at +1.30 eV. Within 1.5 eV of the Fermi level it is lowest (0.10) at −1.25 eV."]}, "run_times": {"this_property": ["Our DFT code, r²SCAN+rVV10 single point with density of states (16 atoms, 243 k-points, 1,280-point k-mesh for the density of states): 2.3 min on 16 vCPUs (Intel Xeon)."]}}